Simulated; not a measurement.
{"formula": "CuSbS3", "space_group": "R-3", "property": "point defect", "of": {"defect": "Mg on Cu's site"}, "method": {"name": "HSE06 supercell at one k-point, with the atoms held where r²SCAN+rVV10 left them after a search in PBEsol, and corrected for its size", "program": "VASP 6.6.1, with our DFT code for the band gap and the permittivities, and pydefect 0.10.1 for the correction"}, "notes": ["Charges from +1 to −1 were calculated, in a supercell of 60 atoms whose images lie 11.3 Å apart. There, at one mean-value k-point, away from Γ, VASP relaxed eleven defect structures with PBEsol, and then, with r²SCAN+rVV10, the best at each charge that the defect held. A relaxation stops, often at its first step in the second functional, once it is predicted to gain under 4 meV more in the first or 8 meV in the second, and that gain is counted. One that runs out of steps may have up to 50 meV left. The size correction (after Kumagai and Oba) uses a static permittivity of 7.3 to 18.4 by axis, from our DFT code's perturbation theory with r²SCAN. That functional gives this crystal a direct gap of only 0.34 eV, so the permittivity is a rough one, from a coarse k-mesh that avoids the points of high symmetry.", "Only the nearest neighbours are listed, so longer bonds may be left out.", "A shallow level's depth isn't the hybrid's own, since the model takes its mass and permittivity from the study in r²SCAN.", "The remaining notes are on the crystal's structure and ground state.", "r²SCAN+rVV10 puts Cu's and Ag's filled d levels too high, so such a compound's gap is typically 0.6 to 1.1 eV too narrow, and can close."], "caution": "Some of these results are doubtful; see the notes after them.", "values": {"host_band_gap_eV": 0.87, "stable_charges": [1, 0], "transition_levels": [{"charges": "+1/0", "above_valence_band_eV": 0.87, "below_conduction_band_eV": 0.0, "kind": "shallow donor"}]}, "structure": {"cell": {"a": 6.282, "c": 18.16}, "sites": [["Cu", "6c", 0, 0, 0.0752], ["Sb", "6c", 0, 0, 0.3345], ["S", "18f", 0.0033, 0.3522, 0.9168]], "relaxed_in": "r²SCAN+rVV10", "starting_structure": "a calculated one from the Alexandria database"}, "ground_state": {"method": "r²SCAN+rVV10", "program": "our DFT code", "energy_above_hull_meV_per_atom": 38, "magnetic_order": "none"}, "notes_on_the_results": {"notes": ["VASP then ran HSE06 on two of the defect's structures and on the perfect cell, with the atoms held. Those are the states that were stable in r²SCAN or might become so, and the hybrid hasn't tested any other charge. The valence-band top is the perfect cell's highest level, moved by r²SCAN's step from its k-point to the true top, and the gap of 0.9 eV is HSE06's by our DFT code. These values leave out spin–orbit coupling, which narrows the ground state's gap by 0.02 eV.", "As the Fermi level rises through the gap, the defect's charge goes from +1 to 0. (+1/0) is shallow: no deeper state of its electron was found, and a hydrogen-like model with a calculated band mass of 0.13 free-electron masses binds it by under 0.01 eV. No negative state was found to be stable in the gap.", "Counting from the valence-band top, the study from r²SCAN+rVV10's energies, in the same gap, has (+1/0) shallow, under 0.01 eV from the conduction-band bottom by a hydrogen-like model.", "At a charge of +1, it has 6 S at 2.52 to 2.78 Å, where Cu had 3 S at 2.21 Å, and lies 1.2 Å off the site.", "In HSE06 some of the charge is in a band at a charge of 0, so that state is left out.", "These further numbers aren't settled. A state at a charge of 0 isn't counted, since some of the charge is in a band. If it is counted, then by HSE06's own states, at +1 and 0, (+1/0) lies 0.16 eV inside the conduction band. The energy of so spread an electron depends on the cell. At its one k-point, the perfect crystal's lowest empty level lies 0.26 eV above the conduction-band bottom, and the electron gains up to 0.11 eV by exchange with itself."], "on_the_method": {"known_error": "Twenty donors' levels were 0.13 eV from measured ones on average, but the eight deeper than 0.1 eV were 0.3 off and the worst 1.2."}}, "run_times": {"this_property": ["Our DFT code, r²SCAN single point, 2 runs (10 atoms): 8 s (4×4×4 k-mesh) and 12 s (200 k-points) on 4 vCPUs (AMD EPYC).", "Our DFT code, r²SCAN single point with band energies (10 atoms, 100 k-points, bands at 112 k-points): 9 s on 16 vCPUs (AMD EPYC).", "Our DFT code, r²SCAN single point with band energies (10 atoms, 100 k-points, bands at 13 k-points): 15 s on 4 vCPUs (AMD EPYC).", "Our DFT code, HSE06 single point with band energies (10 atoms, 81 k-points, bands at 2 k-points): 77 s on 16 vCPUs (AMD EPYC).", "Our DFT code, HSE06 single point (10 atoms, 81 k-points): 57 s on 16 vCPUs (AMD EPYC).", "Our DFT code, r²SCAN single point with band energies (10 atoms, 98 k-points, bands at 4 k-points): 6 s on 4 vCPUs (AMD EPYC).", "Our DFT code, r²SCAN DFPT permittivity and Born charges with their ground state (10 atoms, 50 k-points): 2.4 min on 16 vCPUs (AMD EPYC).", "Our DFT code, r²SCAN DFPT Γ-point phonons with their ground state (10 atoms, 50 k-points): 8.3 min on 16 vCPUs (AMD EPYC).", "pydefect, finite-size charge corrections, 11 runs: 2 to 3 s each on 4 vCPUs (AMD EPYC), summing to 24 s.", "Its runs, timed or not, include those on the perfect crystal, and the semilocal search for the defect's structures."]}}